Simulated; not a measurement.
{"formula": "C2H8I2N4S2", "space_group": "C2/c", "property": "band gap under pressure", "method": {"name": "r²SCAN+rVV10, from cells of slightly less and more volume with the shape and atoms relaxed, at 0 K", "program": "dft", "known_error": "In our tests of r²SCAN on nine mostly stiff crystals without moments, the gap's dE/d ln V was on average 1.0 eV from the measured one and its dE/dP 7 meV per GPa, though a soft crystal's error per GPa can be many times that."}, "notes": ["Its molecules, chains or layers are only weakly bound to one another, so the modulus, and any slope per GPa, is rough.", "The slopes leave out spin–orbit coupling, which can change them.", "The remaining notes are on the crystal's structure and ground state.", "In a crystal of molecules, the gap in r²SCAN+rVV10 was typically 35 to 45% narrower than by G₀W₀ in our tests."], "caution": "Some of these results are doubtful; see the notes after them.", "structure": {"cell": {"a": 21.736, "b": 5.201, "c": 9.669, "beta": 113.52}, "sites": [["C", "8f", 0.129, 0.0688, 0.6439], ["H", "8f", 0.053, -0.0281, 0.9359], ["H", "8f", 0.059, 0.2134, 0.0665], ["H", "8f", 0.1193, 0.3867, 0.5148], ["H", "8f", 0.1872, 0.39, 0.69], ["N", "8f", 0.0775, 0.051, 0.0397], ["N", "8f", 0.1471, 0.2982, 0.614], ["S", "8f", 0.1713, 0.0938, 0.3107], ["I", "4c", 0.25, 0.25, 0], ["I", "4e", 0, 0.463, 0.25]], "relaxed_in": "r²SCAN+rVV10", "starting_structure": "a measured one from the Crystallography Open Database"}, "values": {"gap_slope_with_pressure_meV_per_GPa": 2.3, "gap_slope_with_log_volume_eV": -0.03, "least_direct_gap_slope_with_log_volume_eV": -0.06, "hydrostatic_bulk_modulus_GPa": 13.5}, "ground_state": {"method": "r²SCAN+rVV10", "program": "dft", "energy_above_hull_meV_per_atom": 88, "band_gap_eV": 2.47, "band_gap_with_spin_orbit_eV": 2.39, "magnetic_order": "none"}, "notes_on_the_results": {"notes": ["With 2% less and more volume (steps of 0.02 in ln V), and the shape and atoms relaxed, the pressure changes by +0.29 and −0.25 GPa, which is a bulk modulus of 13.5 GPa. Each 1% of volume changes a by 0.48%, b by 0.43% and c by 0.23%, and the angles too.", "The r²SCAN+rVV10 gap changes by +1 meV when squeezed and by −1 meV when stretched, so dE/d ln V is −0.03 eV and dE/dP is 2.3 meV per GPa.", "The least direct gap changes by +1 meV when squeezed and by −2 meV when stretched, so its dE/d ln V is −0.06 eV and its dE/dP is 4.5 meV per GPa.", "A slope of under 1 eV in the volume is within the method's error, so even its sign is unsure.", "The remaining notes are on the crystal's structure and ground state.", "Learned potentials relaxed some other structures of this formula and put them higher, and DFT didn't calculate them, so one may still be lower."]}, "run_times": {"this_property": ["r²SCAN+rVV10 relaxation in a fixed cell, 7 runs (36 atoms, 80 k-points): from 28 s (1 step) to 98 s (8 steps) on 16 vCPUs (Intel Xeon), summing to 6.0 min.", "r²SCAN+rVV10 single point with band energies, 3 runs (36 atoms, 24 k-points, bands at 31 k-points): 10 to 18 s each on 16 vCPUs (Intel Xeon), summing to 38 s.", "Together these used 1.8 vCPU-hours."]}}